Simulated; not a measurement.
{"reaction": "[Ti(OH)₄(H₂O)₂] + C₃H₇NO₃ ⇌ [Ti(C₃H₆NO₃)(OH)₃(H₂O)] + 2 H₂O", "what": "Exchange of hydroxide, oxide or water for C₃H₇NO₃, to give Ti(IV) with 1 × L-serinate, at a net charge of 0", "ligand": {"name": "L-serinate", "as_a_neutral_molecule": "C₃H₇NO₃", "SMILES_without_its_movable_protons,_and_with_its_donors_numbered": "[NH2:1][C@@H](C[O-:4])C([O-:2])=[O:3]"}, "about": "An equilibrium in water at 25 °C and infinite dilution, of the sort that decides what wet etches, cleans and polishes dissolve and keep in solution. A complex here has one central atom, and is given in its lowest form found, with whatever number of bound waters that has. Ions and ligands are crossed to fill series, so many of these species would really precipitate, polymerise or react further, or form too slowly to be seen, and none of that is considered.", "series": ["Exchange of hydroxide, oxide or water for C₃H₇NO₃, to give M(IV) with 1 × L-serinate, at a net charge of 0", "Exchange of hydroxide, oxide or water for L, with a charge of 0, to give Ti(IV) with 1 × L, at a net charge of 0", "Exchange of hydroxide, oxide or water for C₃H₇NO₃, to give Ti(IV) with n × L-serinate, at a net charge of 0", "Exchange of hydroxide, oxide or water for C₃H₇NO₃, to give Ti(IV) with 1 × L-serinate, at a net charge of q"], "method": {"solvent": "There are two models of the water, both inside a continuum. The fuller one gives each solute 12 explicit outer waters, beyond any that are bound to its centre. The other has no outer waters. The continuum has no hydrogen bonds, and hydrates small or highly charged ions too weakly, so without outer waters a reaction that neutralises charge is often too favourable by many powers of ten.", "structures": "The learned potential OrbMol-v2, with a cheap continuum and corrections from DFT, searched the number of bound waters, the donors, the protons' places, the shape and the conformation. The lowest forms were then relaxed in B3LYP-D4 by PySCF, in C-PCM water with SMD's radii, with def2-SVP on H to F, def2-TZVP on heavier atoms (less the main groups' f functions), and diffuse functions on N, chalcogens and halogens. They were ranked by their free energy in ωB97M-V, the main method, less 8 kJ/mol for each bound water, which is our estimate of its gain from outer waters. The lowest was given outer waters, as were any close second and any likely form with one or two more bound waters, which may last only among outer ones. The lowest of those was then taken, by that method and the potential's vibrations, or by DFT's own where those were in doubt. It's used in every method. The model with no outer waters uses the form from which that cluster was begun, which needn't be its own lowest. Except under its clusters, a species is described below as it is with no outer waters.", "outer_waters": "The learned potential searched about 250 arrangements of the outer waters on that form, and B3LYP-D4 relaxed the whole of the likeliest cluster in which the solute keeps its protons and ligands. Its vibrations are from one-sided differences of DFT's forces, less the potential's estimate of their anharmonic error. A solute X has the chemical potential of X(H₂O)₁₂, less that of (H₂O)₁₂ at a twelfth of the liquid's concentration. One minimum so stands for the liquid's many arrangements. Bound waters may come off as it relaxes, which leaves more than 12 outer ones, and those further ones are subtracted at water's own chemical potential. The solute's conformation isn't searched again among the waters, so it may keep an inner hydrogen bond that they would really open. A free ligand, or an ion with only water's ligands, usually has the mean of two or three independent searches. Any CCSD(T) value with outer waters is ωB97M-V's, plus what CCSD(T) changes in the reaction without them, in which each proton is for this counted as H₃O⁺ less H₂O. There is none if a species has another form among the waters.", "free_energies": "All methods share the terms for nuclear motion: a rigid rotor with B3LYP-D4's unscaled harmonic vibrations, from differences of its forces, with Grimme's free-rotor entropy for modes under about 100 cm⁻¹. Small imaginary wavenumbers, which waters' nearly free turns often give, count as real. The terms include the spin's multiplicity and the symmetry number, which for a complex and its clusters is that of its donors on the nearest ideal polyhedron, halved if it's chiral and its ligand isn't. A linear complex has the whole molecule's, if that is larger. Other forms, conformers and orbital degeneracy aren't counted. Solutes are at 1 mol/L, and water is the pure liquid.", "stand_ins": "So it searched again, with a closed-shell element standing in for the centre, for the outer waters of [Ti(OH)₄(H₂O)₂], and for the outer waters of [Ti(C₃H₆NO₃)(OH)₃(H₂O)]. DFT relaxed both results with the real element, and the second was taken if it was clearly lower or a new form.", "energies": "Final energies are single points by PySCF, in the def2-TZVPD basis with density fitting, in SMD's continuum of water at 25 °C, with SMD18's radii for Br and I and at least 2 Å for each metal. Elements past Kr have def2's scalar-relativistic core potentials, and there is no other relativity, no spin–orbit coupling and no counterpoise correction. The second continuum is C-PCM, with 1.2 times the van der Waals radii (1.32 Å for H, and at least 2.4 Å for metals) and no surface tensions. The values in a vacuum are on the same structures. There most ions with two or more negative charges don't bind their last electrons, which only the basis holds in. CCSD(T) is a composite estimate of its basis limit in a vacuum, with ωB97M-V's solvation energy added: Hartree–Fock in quadruple zeta, MP2's correlation extrapolated from triple and quadruple zeta (both by PySCF), and Psi4's DLPNO-CCSD(T) less its local MP2 in triple zeta, with its normal cut-offs, but for a tight one on pairs and looser ones on triples. The bases are jun-cc-pV(n+d)Z for H, B to F and Al to Cl, cc-pwCVnZ for the d block, and aug-cc-pwCVnZ less its highest diffuse shell for the heavier p block, with core potentials from Cu on. The d block's outer cores and the heavier p block's d shells are correlated, and other cores are frozen. On 14 small reactions of ours, the local approximation was 0.014 eV (0.6% of their mean size) from canonical CCSD(T) on average, and at most 0.04 eV (3%), and bound every complex a little too weakly. The local approximation can err more for a metal's oxo ions than for other species. On seven such reactions it was within 0.04 eV of canonical CCSD(T) for four, and off by 1.0, 2.2 and 2.3 powers of ten for the rest, the last being for HMnO₄'s pKa with no outer waters, which it puts at −2.0 against the canonical −4.3 (about 50% off).", "water": "With outer waters, a water molecule's chemical potential is the step from (H₂O)₁₂ to (H₂O)₁₃, by the means of about 16 searches of each. Without them, it's that of one molecule in the continuum, at 55.34 mol/L.", "properties": "Charges, spins and Wiberg's bond orders are of ωB97M-V's orbitals in SMD, in intrinsic atomic orbitals that are built on the free atoms' Hartree–Fock orbitals. The frontier levels are that calculation's too, where the lowest empty one is often a diffuse state, and the dipole is about the centre of mass.", "tests": "Of 464 species that were searched again with twice the starts, 13 came out over 14 kJ/mol lower with outer waters, which is 2.5 powers of ten in a constant, and 13 as much higher. The largest fall was 25 kJ/mol. Of 925 searches of outer waters on ions that had several, 1 ended over 25 kJ/mol above their middle one, or the lower of two. Such a stray is left out, but wouldn't be noticed in a complex with a ligand, which nearly always has only one. In 189 reactions with no outer waters, ωB97M-V/def2-QZVPPD was 2.9 kJ/mol from the main method on average (4.2% of their free energies' mean size). In 189 reactions with no outer waters, ωB97M-V by Psi4 was 0.9 kJ/mol from the main method on average (1.3% of their free energies' mean size).", "runs": "The runs below include those on rival forms, whose warnings needn't apply to the forms that are used."}, "results": [{"model": "with 12 outer waters", "equation": "[Ti(OH)₄(H₂O)₂] + C₃H₇NO₃ ⇌ [Ti(C₃H₆NO₃)(OH)₃(H₂O)] + 2 H₂O", "known_error": "We found too few measured constants of this sort to check it. As a rough guide, this is the check of our binding constants. Against 553 binding constants that were measured, or follow from measured constants, ωB97M-V's values with 12 outer waters were 2.5 powers of ten off on average (50% of their mean size), with a mean error of +1.8.", "scatter": "Independent searches of one solute's outer waters scatter by about 6 kJ/mol, which here is a standard deviation of about 1.4 in the value.", "log₁₀ K of exchange": {"ωB97M-V": 7.8, "PBE0-D3(BJ)": 8.3, "r²SCAN-D4": 6.4, "CCSD(T)": 8.6}, "agreement": "The 4 methods agree in sign, and span 2.2, or 28% of ωB97M-V's value. They share the structures and the model of the water, whose errors aren't in that spread."}, {"model": "with no outer waters", "equation": "[Ti(OH)₄(H₂O)₂] + C₃H₇NO₃ ⇌ [Ti(C₃H₆NO₃)(OH)₃(H₂O)] + 2 H₂O", "known_error": "We found too few measured constants of this sort to check it. As a rough guide, this is the check of our binding constants. Against 553 binding constants that were measured, or follow from measured constants, ωB97M-V's values with no outer waters were 9.3 powers of ten off on average (185% of their mean size), with a mean error of +9.3.", "log₁₀ K of exchange": {"ωB97M-V": 8.5, "PBE0-D3(BJ)": 8.9, "r²SCAN-D4": 7.5, "LC-ωPBE-D3(BJ)": 9.5, "CCSD(T)": 9.3}, "agreement": "The 5 methods agree in sign, and span 2.0, or 24% of ωB97M-V's value. They share the structures and the model of the water, whose errors aren't in that spread.", "in_another_continuum": {"ωB97M-V in C-PCM": 10.9}}], "free_energy's_parts_kJ_per_mol": {"ωB97M-V energy in a vacuum": -135.2, "ωB97M-V SMD solvation": 86.9, "B3LYP-D4 nuclear motion, with spin and symmetry": -0.4, "total with no outer waters": -48.7, "ωB97M-V change to the model with outer waters": 4.1, "total with 12 outer waters": -44.6}, "species": [{"species": "[Ti(OH)₄(H₂O)₂]", "spin": "singlet", "coordination_number": 6, "shape": "distorted octahedral", "opposite_each_other": ["H₂O and OH", "H₂O and OH", "OH and OH"], "bonds_to_the_centre": [{"donor": "OH", "B3LYP-D4_lengths_Å": [1.843, 1.851, 1.873, 1.9], "ωB97M-V_bond_orders": [0.96, 0.92, 0.86, 0.77]}, {"donor": "H₂O", "B3LYP-D4_lengths_Å": [2.32, 2.424], "ωB97M-V_bond_orders": [0.22, 0.17]}], "ωB97M-V_charges_e": {"Ti": 1.49, "OH, on average": -0.43, "H₂O, on average": 0.12}, "most_positive_proton": {"on": "O", "ωB97M-V_charge_e": 0.427, "B3LYP-D4_bond_length_Å": 0.97}, "ωB97M-V_levels_eV": {"highest filled": -10.737, "lowest empty": 0.595}, "ωB97M-V_dipole_D": 10.85, "ωB97M-V_SMD_solvation_energy_kJ_per_mol": -156.3, "CCSD_T1_diagnostic": 0.0224, "B3LYP-D4_zero_point_energy_kJ_per_mol": 260.5, "symmetry_number": 2, "searched": {"relaxations by the learned potential": 264, "constitutions ranked by DFT": 17, "forms that DFT began to relax": 7}, "other_forms": [{"form": "[Ti(OH)₄]", "spin": "singlet", "shape": "tetrahedral", "donors": {"OH": 4}, "free_energy_above_it_with_no_outer_waters_kJ_per_mol": {"ωB97M-V": -23.2, "PBE0-D3(BJ)": -31.7, "r²SCAN-D4": -17.3, "LC-ωPBE-D3(BJ)": -33.4}}, {"form": "[Ti(OH)₄(H₂O)]", "spin": "singlet", "shape": "trigonal bipyramidal", "donors": {"OH": 4, "H₂O": 1}, "free_energy_above_it_with_no_outer_waters_kJ_per_mol": {"ωB97M-V": -15.1, "PBE0-D3(BJ)": -18.9, "r²SCAN-D4": -11.7, "LC-ωPBE-D3(BJ)": -19.8}}], "forms_compared_with_outer_waters": {"about": "Each is from its own search, and as DFT left it. Their free energies are by ωB97M-V and the learned potential's vibrations, and are unsure by about 10 kJ/mol. ", "forms": [{"form": "[Ti(OH)₄(H₂O)₂]", "spin": "singlet", "shape": "octahedral", "donors": {"OH": 4, "H₂O": 2}, "free_energy_kJ_per_mol": 0}, {"form": "[Ti(OH)₄(H₂O)]", "spin": "singlet", "shape": "trigonal bipyramidal", "donors": {"OH": 4, "H₂O": 1}, "free_energy_kJ_per_mol": 0}, {"form": "[Ti(OH)₄]", "spin": "singlet", "shape": "tetrahedral", "donors": {"OH": 4}, "free_energy_kJ_per_mol": 4}]}, "its_clusters_with_outer_waters": [{"hydrogen_bonds_given_to_the_outer_waters": 8, "hydrogen_bonds_taken_from_them": 6, "ωB97M-V_charge_on_them_e": 0.03, "B3LYP-D4_bonds_to_the_centre_Å": {"OH": [1.845, 1.846, 1.859, 1.969], "H₂O": [2.232, 2.536]}, "ωB97M-V_chemical_potential_less_that_with_no_outer_waters_kJ_per_mol": 7.1}, {"hydrogen_bonds_given_to_the_outer_waters": 6, "hydrogen_bonds_taken_from_them": 6, "ωB97M-V_charge_on_them_e": 0.01, "B3LYP-D4_bonds_to_the_centre_Å": {"OH": [1.823, 1.834, 1.872, 1.958], "H₂O": [2.372, 2.415]}, "ωB97M-V_chemical_potential_less_that_with_no_outer_waters_kJ_per_mol": -1.8}]}, {"species": "C₃H₇NO₃", "spin": "singlet", "the_ligands'_movable_protons_are_on": {"amine N": 1, "alcohol O": 1}, "most_positive_proton": {"on": "O", "ωB97M-V_charge_e": 0.405, "B3LYP-D4_bond_length_Å": 0.97}, "ωB97M-V_most_negative_donor's_charge_e": -0.75, "ωB97M-V_levels_eV": {"highest filled": -9.999, "lowest empty": 0.937}, "ωB97M-V_dipole_D": 13.22, "ωB97M-V_SMD_solvation_energy_kJ_per_mol": -175.7, "CCSD_T1_diagnostic": 0.0145, "B3LYP-D4_zero_point_energy_kJ_per_mol": 299.2, "symmetry_number": 1, "searched": {"relaxations by the learned potential": 352, "constitutions ranked by DFT": 6, "forms that DFT began to relax": 13}, "its_clusters_with_outer_waters": [{"hydrogen_bonds_given_to_the_outer_waters": 4, "hydrogen_bonds_taken_from_them": 5, "ωB97M-V_charge_on_them_e": -0.11, "ωB97M-V_chemical_potential_less_that_with_no_outer_waters_kJ_per_mol": -10.9}, {"hydrogen_bonds_given_to_the_outer_waters": 3, "hydrogen_bonds_taken_from_them": 4, "ωB97M-V_charge_on_them_e": -0.07, "ωB97M-V_chemical_potential_less_that_with_no_outer_waters_kJ_per_mol": -5.3}, {"hydrogen_bonds_given_to_the_outer_waters": 3, "hydrogen_bonds_taken_from_them": 5, "ωB97M-V_charge_on_them_e": -0.07, "ωB97M-V_chemical_potential_less_that_with_no_outer_waters_kJ_per_mol": 4.1}]}, {"species": "[Ti(C₃H₆NO₃)(OH)₃(H₂O)]", "spin": "singlet", "coordination_number": 6, "shape": "distorted octahedral", "opposite_each_other": ["H₂O and OH", "OH and amine N of C₃H₆NO₃", "OH and carboxyl O of C₃H₆NO₃"], "bonds_to_the_centre": [{"donor": "carboxyl O of C₃H₆NO₃", "B3LYP-D4_lengths_Å": [2.023], "ωB97M-V_bond_orders": [0.47]}, {"donor": "amine N of C₃H₆NO₃", "B3LYP-D4_lengths_Å": [2.256], "ωB97M-V_bond_orders": [0.33]}, {"donor": "OH", "B3LYP-D4_lengths_Å": [1.842, 1.843, 1.853], "ωB97M-V_bond_orders": [0.95, 0.96, 0.93]}, {"donor": "H₂O", "B3LYP-D4_lengths_Å": [2.251], "ωB97M-V_bond_orders": [0.25]}], "ωB97M-V_charges_e": {"Ti": 1.46, "C₃H₆NO₃": -0.38, "OH, on average": -0.39, "H₂O": 0.08}, "the_ligands'_movable_protons_are_on": {"alcohol O": 1}, "most_positive_proton": {"on": "O", "ωB97M-V_charge_e": 0.424, "B3LYP-D4_bond_length_Å": 0.97}, "ωB97M-V_levels_eV": {"highest filled": -10.267, "lowest empty": 0.6}, "ωB97M-V_dipole_D": 15.57, "ωB97M-V_SMD_solvation_energy_kJ_per_mol": -183.6, "CCSD_T1_diagnostic": 0.0208, "B3LYP-D4_zero_point_energy_kJ_per_mol": 438.5, "symmetry_number": 1, "searched": {"relaxations by the learned potential": 220, "constitutions ranked by DFT": 32, "forms that DFT began to relax": 9}, "other_forms": [{"form": "[Ti(C₃H₅NO₃)(OH)₂(H₂O)]", "spin": "singlet", "shape": "octahedral", "donors": {"amine N of C₃H₅NO₃": 1, "alcohol O of C₃H₅NO₃": 1, "carboxyl O of C₃H₅NO₃": 1, "H₂O": 1, "OH": 2}, "free_energy_above_it_with_no_outer_waters_kJ_per_mol": {"ωB97M-V": 1.5, "PBE0-D3(BJ)": 0.6, "r²SCAN-D4": 0.6, "LC-ωPBE-D3(BJ)": -1.8}}], "B3LYP-D4_harmonic_wavenumbers_cm⁻¹": "54 89 93 110 129 145 170 193 200 210 227 232 247 258 268 272 292 310 320 347 363 450 485 491 505 550 561 586 596 639 656 661 682 822 862 914 930 1002 1053 1081 1134 1162 1221 1268 1311 1366 1375 1429 1468 1589 1632 1671 3051 3100 3112 3340 3484 3553 3784 3797 3799 3802 3816", "B3LYP-D4_atoms_Å": "Ti 0.000 0.000 0.000; N -1.304 -1.204 1.393; C -0.688 -1.483 2.707; C -0.461 -2.970 2.947; O 0.481 -3.457 1.987; C 0.635 -0.707 2.822; O 1.024 -0.118 1.741; O 1.256 -0.682 3.886; H -1.601 -2.068 0.933; H -2.150 -0.645 1.514; H -1.342 -1.124 3.516; H -0.075 -3.115 3.968; H -1.420 -3.505 2.851; O -0.747 1.613 0.489; O 0.926 -2.035 -0.257; O -1.222 -0.452 -1.302; O 1.454 0.580 -0.992; H -0.353 2.123 1.214; H 2.193 -0.010 -1.206; H 0.596 -2.493 -1.046; H 0.793 -2.662 0.498; H 0.507 -4.425 2.011; H -1.950 -1.089 -1.277", "its_clusters_with_outer_waters": [{"hydrogen_bonds_given_to_the_outer_waters": 6, "hydrogen_bonds_taken_from_them": 7, "ωB97M-V_charge_on_them_e": 0.0, "B3LYP-D4_bonds_to_the_centre_Å": {"carboxyl O of C₃H₆NO₃": [2.048], "amine N of C₃H₆NO₃": [2.226], "OH": [1.806, 1.828, 1.911], "H₂O": [2.264]}, "ωB97M-V_chemical_potential_less_that_with_no_outer_waters_kJ_per_mol": -15.3}], "the_first_cluster's_B3LYP-D4_atoms_Å": "Ti 0.000 0.000 0.000; N -1.229 -1.203 1.412; C -0.561 -1.538 2.684; C -0.410 -3.050 2.877; O 0.286 -3.657 1.788; C 0.789 -0.822 2.743; O 1.148 -0.206 1.683; O 1.480 -0.858 3.779; H -1.527 -2.048 0.920; H -2.095 -0.671 1.596; H -1.155 -1.162 3.532; H 0.115 -3.249 3.822; H -1.416 -3.493 2.936; O -0.648 1.613 0.566; O 0.924 -2.041 -0.325; O -1.233 -0.394 -1.259; O 1.538 0.588 -0.971; H -0.102 2.181 1.178; H 2.376 0.134 -0.756; H 0.818 -2.420 -1.235; H 0.673 -2.728 0.337; H 1.207 -3.919 2.075; H -1.572 -1.291 -1.528; O 0.703 -2.757 -2.931; H 0.968 -1.865 -3.284; H 1.313 -3.400 -3.322; O 1.001 3.175 2.026; H 1.587 3.249 1.236; H 1.523 2.666 2.689; O 2.482 1.774 3.967; H 2.240 0.822 3.918; H 3.423 1.801 3.738; O 1.284 -0.193 -3.583; H 1.395 0.152 -2.659; H 2.128 -0.015 -4.024; O 2.308 3.157 -0.413; H 3.276 3.146 -0.432; H 2.036 2.234 -0.654; O 3.550 -1.279 -0.031; H 2.674 -1.721 -0.137; H 4.146 -1.736 -0.643; O -1.652 -4.640 0.083; H -1.475 -5.543 -0.220; H -0.890 -4.407 0.661; O -1.930 -2.886 -2.050; H -1.852 -3.500 -1.281; H -1.066 -2.971 -2.507; O -3.241 2.334 0.366; H -2.272 2.120 0.371; H -3.524 2.193 -0.550; O 3.950 -1.836 2.676; H 3.865 -1.582 1.728; H 3.218 -1.367 3.125; O 2.728 -4.279 2.622; H 3.239 -3.427 2.639; H 3.208 -4.853 2.007; O -3.764 0.203 2.034; H -4.497 -0.329 1.690; H -3.688 0.966 1.410"}], "run_times": ["a search by a learned potential (OrbMol-v2, with a cheap continuum), with single points by B3LYP-D4 in C-PCM water in PySCF, 3 runs (3 to 18 atoms): 18 to 208 s each on 8 vCPUs (AMD EPYC).", "relaxation of the likeliest forms by B3LYP-D4 in C-PCM water, in PySCF, 3 runs (15 to 23 atoms): 50 to 567 s each on 8 vCPUs (AMD EPYC, Intel Xeon).", "a search by a learned potential (OrbMol-v2, with a cheap continuum), with single points and forces by B3LYP-D4 in C-PCM water in PySCF, 2 runs (14 to 18 atoms): 146 to 155 s each on 8 vCPUs (AMD EPYC, Intel Xeon).", "relaxation of the likeliest forms by B3LYP-D4 in C-PCM water, in PySCF, 3 runs (3 to 14 atoms): 17 to 282 s each on 4 vCPUs (AMD EPYC).", "vibrations by B3LYP-D4 in C-PCM water, in PySCF, 4 runs (3 to 14 atoms): 5 to 366 s each on 4 vCPUs (AMD EPYC).", "def2-TZVPD single points in PySCF, in four functionals in SMD water, and in ωB97M-V also in C-PCM and a vacuum, 13 runs (3 to 23 atoms): 11 to 1,215 s each on 4 vCPUs (AMD EPYC, Intel Xeon).", "vibrations by B3LYP-D4 in C-PCM water, in PySCF, 3 runs (15 to 23 atoms): 216 to 538 s each on 16 vCPUs (AMD EPYC).", "a search for forms with more bound waters by a learned potential (OrbMol-v2, with a cheap continuum), with single points by B3LYP-D4 in C-PCM water in PySCF, 2 runs (18 to 26 atoms): 66 to 104 s each on 8 vCPUs (AMD EPYC, Intel Xeon).", "a search of outer waters by a learned potential (OrbMol-v2, with a cheap continuum), 12 runs (45 to 59 atoms): 400 to 1,247 s each on 32 vCPUs (AMD EPYC, Intel Xeon).", "relaxation with outer waters by B3LYP-D4 in C-PCM water, in PySCF, 21 runs (45 to 59 atoms): 397 to 1,223 s each on 16 vCPUs (AMD EPYC, Intel Xeon).", "a search of outer waters by a learned potential (OrbMol-v2, with a cheap continuum), with a closed-shell stand-in for the centre, 9 runs (45 to 59 atoms): 612 to 1,769 s each on 32 vCPUs (AMD EPYC, Intel Xeon).", "def2-TZVPD single points in PySCF, in three functionals in SMD water, 11 runs (45 to 51 atoms): 689 to 1,201 s each on 16 vCPUs (AMD EPYC, Intel Xeon).", "vibrations with outer waters by B3LYP-D4 in C-PCM water, in PySCF, 13 runs (50 to 59 atoms): 965 to 2,977 s each on 32 vCPUs (AMD EPYC, Intel Xeon).", "a search by a learned potential (OrbMol-v2, with a cheap continuum), with single points and forces by B3LYP-D4 in C-PCM water in PySCF (29 atoms): 683 s on 16 vCPUs (AMD EPYC).", "def2-TZVPD single points in PySCF, in three functionals in SMD water (59 atoms): 1,445 s on 32 vCPUs (AMD EPYC)."]}